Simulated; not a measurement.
{"formula": "MgNiF5", "space_group": "P2_1/c", "property": "magnetic ground state among collinear orders", "method": {"name": "r²SCAN+U (U = 2.4 eV on Ni)", "program": "dft", "known_error": "On oxides and halides with a U in our tests, it told rightly whether a magnet has a net moment or is an antiferromagnet in 158 of 184, missed measured ordered moments by 0.3 μB on average, and gave an order to 10 of 11 that really have none. Its competing phases and elements may have used any of our builds. Put on one zero, their energies agreed within 0.13 meV per atom in nine of ten, but about one magnetic run in fifty ended in another state."}, "notes": ["The moments are spins alone, and a site's is that within a sphere whose radius is about 0.4 of its atom's shortest bond.", "A label such as F5 counts that element's sites, in the structure's order.", "In our tests on five chlorides and bromides, the gap in r²SCAN with a U was up to 1.5 eV too narrow. We have tested no fluoride, whose gap may be several eV too narrow."], "caution": "Some of these results are doubtful; see the notes after them.", "structure": {"cell": {"a": 4.872, "b": 9.286, "c": 7.429, "beta": 110.76}, "sites": [["Mg", "4e", 0.0326, 0.0141, 0.2338], ["Ni", "4e", 0.383, 0.2427, 0.625], ["F", "4e", 0.0711, 0.1243, 0.599], ["F", "4e", 0.1407, 0.1093, 1.0094], ["F", "4e", 0.3034, 0.6436, 0.3444], ["F", "4e", 0.3353, 0.1686, 0.3623], ["F", "4e", 0.3855, 0.5997, 0.7556]], "relaxed_in": "r²SCAN+U (U = 2.4 eV on Ni)", "starting_structure": "a calculated one from the Materials Project"}, "values": {"magnetic_order": "antiferromagnetic", "kind_of_order_is_decided_in_this_method": true, "net_moment_μB_per_formula_unit": 0.0, "site_moments_μB": {"Ni": [0.91, -0.91], "F5": [0.04, -0.04]}, "list_of_orders": [{"order": "the ground state's order (spins opposed in all of the Ni–Ni pairs at 3.71 Å, none at 4.88 Å and all at 4.98 Å)", "energy_meV_per_magnetic_atom": -16.7}, {"order": "spins opposed in all of the Ni–Ni pairs at 3.71 Å, all at 4.88 Å and none at 4.98 Å", "energy_meV_per_magnetic_atom": -16.6}, {"order": "spins opposed in all of the Ni–Ni pairs at 3.71 Å, all at 4.88 Å and half at 4.98 Å", "energy_meV_per_magnetic_atom": -16.6}, {"order": "spins opposed in all of the Ni–Ni pairs at 3.71 Å, none at 4.88 Å and half at 4.98 Å", "energy_meV_per_magnetic_atom": -16.1}, {"order": "parallel spins", "energy_meV_per_magnetic_atom": 0}]}, "ground_state": {"method": "r²SCAN+U", "program": "dft", "energy_above_hull_meV_per_atom": 44}, "notes_on_the_results": {"notes": ["By their coarse meshes of k-points, the list's energies can be several meV off.", "Spins are opposed in all of the Ni–Ni pairs at 3.72 Å and in none at 4.87 Å. The spins form alternating (1 1 −1) layers, 2.1 Å apart.", "This is the lowest state found from 15 collinear starts. The list's distances and energies, per Ni, are from rougher runs with fewer k-points, on the structure relaxed from parallel spins. With the two compared states relaxed and with the full k-points, this state lies 17.6 meV per Ni below parallel spins. The list leaves out further states, from −8.4 up.", "The electrons with a U may settle in several states, and this is the lowest that a search found in this cell. A run that starts from free atoms' orbitals, with high parallel spins, ends instead in another insulating state with moments of 2.2 μB. That lies 21 meV per atom above the lowest state that a search of the orbitals finds, with both on a starting guess that a learned potential had relaxed and DFT hadn't."]}}